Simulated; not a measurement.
{"formula": "K2ReI4Cl2", "space_group": "C2/m", "property": "relaxed structure and formation energy", "method": {"name": "r²SCAN+rVV10", "program": "our DFT code"}, "notes": ["The values with spin–orbit coupling rest on a further run, with no atom moved and the spins started along c. All the others leave it out. In our tests on six compounds, our DFT code and VASP differed by 0.01 eV per atom on average in the coupling's effect on the formation energy.", "The hull is built from a list of measured and predicted phases of these elements, in the same method. Most of those were relaxed by a learned potential and then loosely by DFT, which in a few left the potential's cell as it was.", "In our tests the cohesive energies of 22 transition metals missed by 0.4 eV per atom on average, and a compound carries its elements' errors in proportion.", "The formation energy is relative to bcc K, hcp Re, solid I₂ and Cl₂ molecules.", "Our list of phases has no other structure of this formula, so none was compared.", "Its gap is called direct or indirect in the zone of the magnetic cell, which is twice as large as the crystal's primitive cell and folds its bands.", "Without a U, the gap in r²SCAN+rVV10 of a compound with moments on an open d shell can be several times too narrow.", "With spin–orbit coupling a gap in r²SCAN+rVV10 is usually too narrow, so it needn't be nearer the real one than the gap without.", "The magnetic orders were compared without spin–orbit coupling, which is strong on Re, and can change which is lowest.", "r²SCAN+rVV10 can choose the wrong magnetic order, or give one to a crystal that really has none."], "structure": {"cell": {"a": 12.663, "b": 7.882, "c": 7.909, "beta": 128.91}, "sites": [["K", "4i", 0.2492, 0, 0.7941], ["Re", "2a", 0, 0, 0], ["I", "8j", 0.0328, 0.2447, 0.275], ["Cl", "4i", 0.2358, 0, 0.1855]], "relaxed_in": "r²SCAN+rVV10", "before_relaxation": {"source": "a calculated one from the Alexandria database", "space_group": "C2/m", "cell": {"a": 13.069, "b": 8.088, "c": 8.06, "beta": 127.32}, "sites": [["K", "4i", 0.2487, 0, 0.7878], ["Re", "2a", 0, 0, 0], ["I", "8j", 0.0335, 0.2403, 0.2711], ["Cl", "4i", 0.2244, 0, 0.1661]]}}, "values": {"formation_energy_eV_per_atom": -1.06, "energy_above_hull_meV_per_atom": 15, "cohesive_energy_eV_per_atom": 3.09, "band_gap_eV": 1.44, "gap_is_direct": false, "least_direct_gap_eV": 1.52, "density_g_per_cm3": 4.56, "volume_Å3_per_atom": 34.13, "magnetic_order": "antiferromagnetic", "kind_of_order_is_decided_in_this_method": true, "net_moment_μB_per_formula_unit": 0.0, "formation_energy_with_spin_orbit_eV_per_atom": -1.044, "band_gap_with_spin_orbit_eV": 1.27, "dimensions_of_bonding": 3, "is_polar": false, "nearest_neighbours_Å": {"Re–Cl": 2.36, "Re–I": 2.74, "K–Cl": 3.2}, "neighbours": {"K": "3 Cl (1 at 3.20 and 2 at 3.94 Å) and 8 I (2 at 3.72, 2 at 3.74 and 4 at 3.78 Å) [1 more Cl at 4.71 Å]", "Re": "2 Cl at 2.36 Å (180° apart) and 4 I at 2.74 Å [ReCl₂I₄ octahedron]", "I": "1 Re at 2.74 Å and 4 K (1 at 3.72, 1 at 3.74 and 2 at 3.78 Å)", "Cl": "1 Re at 2.36 Å and 3 K (1 at 3.20 and 2 at 3.94 Å)"}, "lowest_mixture_of_other_formulas": [{"formula": "K2ReI6", "space_group": "P2_1/c", "share_of_atoms": 0.667, "formation_energy_eV_per_atom": -0.796, "structure_is_from": "the Materials Project"}, {"formula": "K2ReCl6", "space_group": "Fm-3m", "share_of_atoms": 0.333, "formation_energy_eV_per_atom": -1.634, "structure_is_from": "the Materials Project"}], "energy_above_that_mixture_meV_per_atom": 15}, "notes_on_the_results": {"notes": ["DFT reaches this structure both by itself and after a learned potential has taken the relaxation's first steps. No distortion of lower symmetry was looked for, except any that an order of spins or orbitals brings, so the crystal may be unstable against one."], "on_the_method": {"known_error": "On compounds with a large volume per atom in our tests, it missed measured formation enthalpies by 0.06 eV per atom and volumes by 1.7% on average. Its competing phases and elements may have used any of our builds. Put on one zero, their energies agreed within 0.13 meV per atom in nine of ten, but about one magnetic run in fifty ended in another state."}}, "run_times": {"relaxation_and_ground_state": ["The learned potential PET-MAD, first guess at the structure, which DFT may not use (9 atoms): 9 s on 4 vCPUs (AMD EPYC).", "Our DFT code, r²SCAN+rVV10 single point, 7 runs (9 atoms): from 4 s (3×3×3 k-mesh, light settings) to 7 s (36 k-points, spin-polarised, light settings) on 4 vCPUs (AMD EPYC), summing to 42 s.", "Our DFT code, r²SCAN+rVV10 single point, 8 runs (spin-polarised): from 4 s (18 atoms, 16 k-points, light settings) to 20 s (18 atoms, 64 k-points) on 16 vCPUs, summing to 85 s.", "Our DFT code, r²SCAN+rVV10 relaxation, 2 runs (9 atoms, spin-polarised): 9 s (16 k-points, 4 steps) and 10 s (3×3×3 k-mesh, 6 steps) on 16 vCPUs (Intel Xeon).", "Our DFT code, r²SCAN+rVV10 single point with band energies, 3 runs (18 atoms, spin-polarised): from 13 s (12 k-points, bands at 11 k-points) to 32 s (64 k-points, bands at 94 k-points) on 16 vCPUs, summing to 68 s.", "Our DFT code, r²SCAN+rVV10+SOC single point with band energies, 2 runs (18 atoms, 12 k-points): 35 s (with a search for the band edges over many further k-points) and 77 s (bands at 11 k-points) on 16 vCPUs (Intel Xeon).", "Together these used 79 vCPU-minutes."]}}